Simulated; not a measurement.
{"formula": "K2Ge(IO3)6", "space_group": "R-3", "property": "refractive index and optical absorption", "method": {"name": "r²SCAN by independent particles, moved to HSE06's gap, without excitons, local fields, phonons or spin–orbit coupling", "program": "dft", "known_error": "In our tests on 54 crystals with direct gaps over 1.2 eV, it missed the refractive index measured below the gap by 3% on average, while Abbe numbers were about a quarter too high, and absorption near the edge was often only half the measured."}, "notes": ["If p, d or f levels of I form a band edge, spin–orbit coupling mixes them, which can shrink the spread between polarisations.", "Coordinates of k are in the reciprocal axes of the conventional cell.", "The remaining notes are on the crystal's structure and ground state.", "The gap in r²SCAN is typically 20 to 30% too narrow, by our tests."], "caution": "Some of these results are doubtful; see the notes after them.", "structure": {"cell": {"a": 11.167, "c": 11.394}, "sites": [["K", "6c", 0, 0, 0.3244], ["Ge", "3a", 0, 0, 0], ["I", "18f", 0.0208, 0.4104, 0.7742], ["O", "18f", 0.0532, 0.5716, 0.3611], ["O", "18f", 0.0641, 0.5362, 0.1205], ["O", "18f", 0.0794, 0.1556, 0.1013]], "relaxed_in": "r²SCAN", "starting_structure": "a measured one from the Crystallography Open Database"}, "values": {"refractive_index_at_long_wavelengths": 2.0, "electronic_permittivity": 4.02, "refractive_index_at_589_nm": 2.06, "refractive_index_at_589_nm_by_polarisation": {"across c": 2.04, "along c": 2.11}, "birefringence_at_long_wavelengths": 0.066, "birefringence_at_589_nm": 0.07, "abbe_number": 25, "onset_of_direct_absorption_at_1_per_μm_eV": 4.7, "onset_above_band_gap_eV": 0.17, "onset_of_direct_absorption_at_10_per_μm_eV": 4.84, "direct_absorption_at_589_nm_per_μm": 0, "efficiency_of_an_ideal_solar_cell_0.5_μm_thick_by_direct_absorption_percent": 0.0}, "ground_state": {"method": "r²SCAN", "program": "dft", "energy_above_hull_meV_per_atom": 0, "magnetic_order": "none"}, "notes_on_the_results": {"notes": ["Every transition is moved up by 0.93 eV, which makes the least direct gap 4.70 eV, as in HSE06. The band gap in HSE06 is 4.53 eV, and without phonons nothing is absorbed between the two.", "The transition across r²SCAN's least direct gap, at the zone-boundary point k = (0, 1, 0.5), is allowed: its Kane energy 2|p|²/m is 1.65 eV, as a mean over polarisations (2.5 across c and 0.00 along c). That is summed over the 2 transitions within about 0.03 eV of the lowest.", "Some polarisation reaches 1 per μm at 4.70 eV, and at 4.80 eV all of them do, a spread of 0.11 eV. By axis, it is first reached at 4.70 eV across c and 4.80 eV along c.", "Up to 12 eV, the mean ε₂, smoothed by 0.1 eV, has peaks of 4.8 at 5.6 eV, 5.2 at 7.1 eV and 3.2 at 9.2 eV.", "Spin–orbit coupling, which is left out, narrows the least direct gap by 0.06 eV, and may move the onsets by as much.", "The onsets share the error of HSE06's gap. In our tests on crystals other than halides to which it gave 4 to 6 eV, HSE06 missed 14 measured band gaps by 0.4 eV on average, nearly always too narrow, and 28 edges of absorption by as much, either way."]}, "run_times": {"this_property": ["HSE06 single point with band energies (27 atoms, 3×3×3 k-mesh, bands at 4 k-points): 62 s on 16 vCPUs (AMD EPYC).", "r²SCAN single point with independent-particle optics, 2 runs (27 atoms, 54 k-points): 35 s (1 k-point for the optics, 49 empty bands) and 15 min (86 empty bands, k·p interpolation between the k-points) on 4 vCPUs (AMD EPYC).", "Together these used 80 vCPU-minutes."]}}